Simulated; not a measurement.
{"formula": "ZrCl3", "space_group": "C2/m", "property": "relaxed structure and formation energy", "method": {"name": "r²SCAN+rVV10", "program": "dft", "known_error": "On layered crystals in our tests, it missed measured formation enthalpies by 0.08 eV per atom and volumes by 1.9% on average. Its competing phases and elements may have used one too. Put on one zero, their energies agreed within 0.13 meV per atom in nine of ten, but about one magnetic run in fifty ended in another state."}, "notes": ["A learned potential took the relaxation's first steps, and DFT finished it. No distortion of lower symmetry was looked for, except any that an order of spins or orbitals brings, so the crystal may be unstable against one.", "The hull is built from a list of measured and predicted phases of these elements, in the same method. Most of those were relaxed by a learned potential and then loosely by DFT, which in a few left the potential's cell as it was.", "In our tests the cohesive energies of 22 transition metals missed by 0.4 eV per atom on average, and a compound carries its elements' errors in proportion.", "A label such as Cl1 counts that element's sites, in the structure's order."], "caution": "Some of these results are doubtful; see the notes after them.", "values": {"formation_energy_eV_per_atom": -2.112, "energy_above_hull_meV_per_atom": 4, "cohesive_energy_eV_per_atom": 4.59, "band_gap_eV": 0.55, "gap_is_direct": false, "least_direct_gap_eV": 0.73, "density_g_per_cm3": 3.23, "volume_Å3_per_atom": 25.38, "magnetic_order": "none", "kind_of_order_is_decided_in_this_method": false, "dimensions_of_bonding": 2, "is_polar": false, "nearest_neighbours_Å": {"Zr–Cl": 2.49}, "neighbours": {"Zr": "6 Cl (4 at 2.49 and 2 at 2.67 Å) and 1 Zr at 3.03 Å [ZrCl₆ octahedron, angles 82 to 105°]", "Cl1": "2 Zr at 2.49 Å (75° apart)", "Cl2": "2 Zr at 2.49 and 2.67 Å (98° apart)"}, "lowest_mixture_of_other_formulas": [{"formula": "ZrCl4", "space_group": "P2/c", "share_of_atoms": 0.625, "formation_energy_eV_per_atom": -2.161, "structure_is_from": "the Materials Project"}, {"formula": "ZrCl2", "space_group": "R3m", "share_of_atoms": 0.375, "formation_energy_eV_per_atom": -2.04, "structure_is_from": "the Materials Project"}], "energy_above_that_mixture_meV_per_atom": 4}, "measured": ["Measured on ZrCl3 (phase not stated): density 3 g/cm³ (291 K).", "Measured on ZrCl3 (phase not stated): formation enthalpy -719.6 kJ/mol.", "Measured on ZrCl3 (phase not stated): formation enthalpy -178.6 kcal/mol (298 K).", "Measured on ZrCl3 (phase not stated): formation enthalpy -179 kcal/mol (single crystal, 298.15 K)."], "structure": {"cell": {"a": 6.303, "b": 10.613, "c": 6.071, "beta": 90.25}, "sites": [["Zr", "4g", 0, 0.1426, 0], ["Cl", "4i", 0.1731, 0, 0.7286], ["Cl", "8j", 0.1783, 0.3266, 0.7655]], "relaxed_in": "r²SCAN+rVV10", "before_relaxation": {"source": "a calculated one from the Materials Project", "space_group": "P-31m", "cell": {"a": 6.259, "c": 6.618}, "sites": [["Zr", "2c", "1/3", "2/3", 0], ["Cl", "6k", 0.3375, 0, 0.2284]]}}, "notes_on_the_results": {"notes": ["With a gap as narrow as this crystal's, r²SCAN+rVV10 can put the wrong valley lowest, as it does in Ge.", "The crystal's relaxation began in space group P-31m with 8 atoms in the primitive cell, and didn't keep that symmetry.", "Through its 6 Cl, Zr shares edges with 3 Zr.", "The strongest bonds, judged by their lengths, form layers, and the shortest contact between those is Cl–Cl at 3.52 Å.", "The formation energy is relative to ω-Zr (lower in r²SCAN+rVV10 than its usual form) and Cl₂ molecules.", "Another structure of this formula, one from the Materials Project in space group P-1, is level with the crystal, and has nearly the same volume.", "Another structure of this formula, one from the Materials Project in space group P6_3/mcm, lies 7 meV per atom above the crystal.", "A rougher run with a net moment of 1 μB held in the primitive cell lay 6.8 meV per atom lower, so a state with moments probably lies lower. In the run that had moments, the largest on an atom was 0.26 μB.", "This is the lowest state found from 19 collinear starts. With the two compared states relaxed and with the full k-points, this state lies 189 meV per Zr below parallel spins.", "The starting structure's symmetry leaves electrons in a partly filled degenerate level, so strains that split it were tried too, and led to this state.", "The band gap is indirect, from the zone-boundary point k = (0, 0, 0.5) to a point near k = (0.58, 0.12, −0.31). The least direct gap lies at a point near k = (0.51, 0.39, −0.15). Here k is in the reciprocal axes of the conventional cell.", "At its size, the gap in r²SCAN+rVV10 is typically 20 to 40% too narrow, by our tests, and can be under half the real one."]}, "run_times": {"relaxation_and_ground_state": ["r²SCAN+rVV10 single point, 10 runs (8 atoms): from 4 s (150 k-points, light settings) to 17 s (90 k-points, spin-polarised, light settings) on 4 vCPUs (AMD EPYC), summing to 95 s.", "r²SCAN+rVV10 single point, 25 runs (spin-polarised, light settings): from 6 s (16 atoms, 75 k-points) to 20 s (32 atoms, 48 k-points) on 16 vCPUs (AMD EPYC), summing to 3.9 min.", "r²SCAN+rVV10 relaxation, 15 runs (spin-polarised): from 8 s (16 atoms, 96 k-points, 2 steps) to 42 s (16 atoms, 108 k-points, 9 steps) on 16 vCPUs (AMD EPYC), summing to 5.7 min.", "r²SCAN+rVV10 single point, 2 runs (8 atoms, 150 k-points, spin-polarised, light settings): 21 to 31 s each on 4 vCPUs (AMD EPYC).", "r²SCAN+rVV10 single point, 4 runs (8 atoms, 5×5×5 k-mesh, spin-polarised, light settings): 16 to 20 s each on 16 vCPUs (AMD EPYC), summing to 73 s.", "r²SCAN+rVV10 single point with band energies (8 atoms, 5×5×5 k-mesh, bands at 170 k-points): 10 s on 16 vCPUs (AMD EPYC).", "r²SCAN+rVV10 single point with band energies (8 atoms, 5×5×5 k-mesh, bands at 29 k-points): 13 s on 4 vCPUs (AMD EPYC).", "Together these used 3.1 vCPU-hours."]}}